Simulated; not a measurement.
{"formula": "Li4RhHfO6", "space_group": "C2", "property": "electric field gradients and quadrupole couplings", "method": {"name": "r²SCAN", "program": "dft", "known_error": "In our tests on 74 crystals, none a known magnet or with a U, 83 quadrupole couplings lay typically 10% from the measured ones, but small ones can be far off, and in four salts with nearly degenerate d orbitals Fe's Mössbauer splittings were mostly 1.6 to 3 times too large."}, "notes": ["The gradients are for atoms at rest. Vzz is the tensor's principal value of largest size. A coupling is the size of eQVzz/h, for the isotope's tabulated quadrupole moment Q (Stone, IAEA, INDC(NDS)-0833, 2021). A site's number counts its element's sites in the structure's order.", "Spin–orbit coupling is left out, which can move the gradients at and beside Hf. In our tests it moved some heavy elements' by next to nothing, and Bi's in Bi₂Se₃ by over half.", "The remaining notes are on the crystal's structure and ground state.", "The magnetic orders were compared without spin–orbit coupling, which is strong on Rh, and can change which is lowest.", "r²SCAN can choose the wrong magnetic order, or give one to a crystal that really has none."], "caution": "The crystal's structure or ground state is in some doubt; see the notes after the results.", "structure": {"cell": {"a": 5.163, "b": 8.975, "c": 5.158, "beta": 108.72}, "sites": [["Li", "2a", 0, 0, 0], ["Li", "2a", 0, 0.3132, 0], ["Li", "2a", 0, 0.6839, 0], ["Li", "2b", 0, 0.1611, 0.5], ["Rh", "2b", 0, 0.8281, 0.5], ["Hf", "2b", 0, 0.4981, 0.5], ["O", "4c", 0.2338, 0.6658, 0.7428], ["O", "4c", 0.2429, 0.8326, 0.2668], ["O", "4c", 0.2423, 0.9863, 0.7355]], "relaxed_in": "r²SCAN", "starting_structure": "a calculated one from the Open Quantum Materials Database"}, "values": {"sites": {"Li1": {"Vzz_1e21_V_per_m2": 0.094, "asymmetry": 0.77, "Vzz_axis": "at 84° to its shortest bond (to O)", "isotope": "7Li", "quadrupole_coupling_size_MHz": 0.091, "highest_NQR_line_MHz": 0.05}, "Li2": {"Vzz_1e21_V_per_m2": 0.126, "asymmetry": 0.35, "Vzz_axis": "towards a neighbouring O", "isotope": "7Li", "quadrupole_coupling_size_MHz": 0.121, "highest_NQR_line_MHz": 0.062}, "Li3": {"Vzz_1e21_V_per_m2": -0.092, "asymmetry": 0.42, "Vzz_axis": "at 83° to its shortest bond (to O)", "isotope": "7Li", "quadrupole_coupling_size_MHz": 0.089, "highest_NQR_line_MHz": 0.046}, "Li4": {"Vzz_1e21_V_per_m2": -0.06, "asymmetry": 0.74, "Vzz_axis": "at 52° to its shortest bond (to O)", "isotope": "7Li", "quadrupole_coupling_size_MHz": 0.058, "highest_NQR_line_MHz": 0.032}, "Rh": {"Vzz_1e21_V_per_m2": -16.8, "asymmetry": 0.03}, "Hf": {"Vzz_1e21_V_per_m2": 5.9, "asymmetry": 0.29, "isotope": "177Hf", "quadrupole_coupling_size_MHz": 481, "highest_NQR_line_MHz": 102}, "O1": {"Vzz_1e21_V_per_m2": 9.47, "asymmetry": 0.07, "isotope": "17O", "quadrupole_coupling_size_MHz": 5.86, "highest_NQR_line_MHz": 1.76}, "O2": {"Vzz_1e21_V_per_m2": 8.29, "asymmetry": 0.35, "isotope": "17O", "quadrupole_coupling_size_MHz": 5.13, "highest_NQR_line_MHz": 1.5}, "O3": {"Vzz_1e21_V_per_m2": 10.2, "asymmetry": 0.1, "isotope": "17O", "quadrupole_coupling_size_MHz": 6.3, "highest_NQR_line_MHz": 1.89}}}, "ground_state": {"method": "r²SCAN", "program": "dft", "energy_above_hull_meV_per_atom": 29, "magnetic_order": "ferromagnetic", "kind_of_order_is_decided_in_this_method": false}, "notes_on_the_results": {"notes": ["The gradients are those of the magnetic state, whose order, uneven filling of the orbitals or slight distortion can give a site a gradient or an asymmetry that the structure's symmetry forbids. Where it makes a site's atoms differ, the largest is given. Vzz runs from +7.98 to +9.47 at O1 and from +8.7 to +10.2 at O3. An NQR line leaves out the hyperfine field of that order, which would split it.", "The remaining notes are on the crystal's structure and ground state.", "The magnetic order is undecided, since an order that lay near or below parallel spins in rougher runs has no final run on this structure.", "A distortion to a lower symmetry strains the crystal by up to 0.3% and shifts atoms by up to 0.04 Å, which is averaged out in the structure that is given.", "Without a U, the gap in r²SCAN of a compound with moments on an open d shell can be several times too narrow."]}, "run_times": {"this_property": ["r²SCAN single point with electric field gradients (24 atoms, 180 k-points, spin-polarised): 53 s on 16 vCPUs (Intel Xeon)."]}}